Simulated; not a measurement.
{"formula": "Mn3RhPd12", "space_group": "P4/mmm", "property": "Bader charges", "method": {"name": "r²SCAN, with Bader's analysis of the density", "program": "our DFT code", "known_error": "In our tests on over 100 crystals, our DFT code's and VASP's mean charges of an element differed by 0.01 e in the median, and by about 0.3 e at most, in perchlorates, where our DFT code's match a calculation with all the electrons."}, "notes": ["Sites are numbered by element in the order of the structure's list, and are given only where an element's atoms differ by 0.05 e or more.", "A Bader charge is not an oxidation state: in a salt it's usually smaller, and in an alloy it also counts how the atoms share the space.", "Our own script averages the atoms' charges, and gives any maximum of the density on a bond between two like atoms of a non-metal or metalloid to those atoms.", "Electrons between the atoms, as in an electride, count as an atom's unless the density has a maximum there.", "The remaining notes are on the crystal's structure and ground state.", "r²SCAN can give a metal moments that are too large, or that the real one lacks, and can choose the wrong order."], "caution": "The crystal's structure or ground state is in some doubt; see the notes after the results.", "values": {"mean_charges_e": {"Mn": 0.97, "Rh": 0.13, "Pd": -0.25}, "charges_of_unlike_sites_e": {"Pd1": -0.32, "Pd2": -0.05, "Pd3": -0.32, "Pd4": -0.32, "Pd5": -0.18}, "mean_basin_volumes_Å3": {"Mn": 10.8, "Rh": 14.8, "Pd": 15.8}}, "structure": {"cell": {"a": 3.895, "c": 15.647}, "sites": [["Mn", "1a", 0, 0, 0], ["Mn", "2g", 0, 0, 0.2487], ["Rh", "1b", 0, 0, 0.5], ["Pd", "1c", 0.5, 0.5, 0], ["Pd", "1d", 0.5, 0.5, 0.5], ["Pd", "2h", 0.5, 0.5, 0.2503], ["Pd", "4i", 0, 0.5, 0.125], ["Pd", "4i", 0, 0.5, 0.3754]], "relaxed_in": "r²SCAN", "starting_structure": "a calculated one from the Alexandria database"}, "ground_state": {"method": "r²SCAN", "program": "our DFT code", "energy_above_hull_meV_per_atom": 29, "magnetic_order": "ferromagnetic"}, "notes_on_the_results": {"notes": ["The remaining notes are on the crystal's structure and ground state.", "The ground state leaves out spin–orbit coupling, which is strong on Rh, and can change or remove the moments, and with them the order and any gap."]}, "run_times": {"this_property": ["Our DFT code, r²SCAN single point with Bader charges (16 atoms, 1,152 k-points, spin-polarised): 2.3 min on 16 vCPUs (Intel Xeon)."]}}